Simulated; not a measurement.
{"formula": "CsNi2S3", "space_group": "P-3m1", "property": "band gap under pressure", "method": {"name": "r²SCAN, from cells of slightly less and more volume with the shape and atoms relaxed, at 0 K", "program": "dft", "known_error": "In our tests of r²SCAN on nine mostly stiff crystals without moments, the gap's dE/d ln V was on average 1.0 eV from the measured one and its dE/dP 7 meV per GPa, though a soft crystal's error per GPa can be many times that."}, "caution": "Some of these results are doubtful; see the notes after them.", "structure": {"cell": {"a": 6.648, "c": 7.209}, "sites": [["Cs", "2d", "1/3", "2/3", 0.4067], ["Ni", "1a", 0, 0, 0], ["Ni", "3e", 0.5, 0, 0], ["S", "6i", 0.1712, 0.8288, 0.8454]], "relaxed_in": "r²SCAN", "starting_structure": "a calculated one from the Alexandria database"}, "values": {"gap_slope_with_pressure_meV_per_GPa": 23.3, "gap_slope_with_log_volume_eV": -0.72, "least_direct_gap_slope_with_log_volume_eV": -1.3, "hydrostatic_bulk_modulus_GPa": 31.0}, "ground_state": {"method": "r²SCAN", "program": "dft", "energy_above_hull_meV_per_atom": 17, "band_gap_eV": 0.78, "magnetic_order": "none"}, "notes_on_the_results": {"notes": ["With 2% less and more volume (steps of 0.02 in ln V), and the shape and atoms relaxed, the pressure changes by +0.66 and −0.58 GPa, which is a bulk modulus of 31.0 GPa. Each 1% of volume changes a by 0.16% and c by 0.68%.", "The r²SCAN gap changes by +16 meV when squeezed and by −12 meV when stretched, so dE/d ln V is −0.72 eV and dE/dP is 23.3 meV per GPa.", "The least direct gap changes by +27 meV when squeezed and by −25 meV when stretched, so its dE/d ln V is −1.30 eV and its dE/dP is 42.0 meV per GPa.", "A slope of under 1 eV in the volume is within the method's error, so even its sign is unsure.", "The remaining notes are on the crystal's structure and ground state.", "At its size, the gap in r²SCAN is typically 20 to 40% too narrow, by our tests, and can be under half the real one."]}, "run_times": {"this_property": ["r²SCAN relaxation in a fixed cell, 5 runs (12 atoms, 144 k-points): from 7 s (1 step) to 15 s (2 steps) on 16 vCPUs (Intel Xeon), summing to 52 s.", "r²SCAN single point with band energies, 3 runs (12 atoms, 5×5×5 k-mesh, bands at 35 k-points): 17 to 31 s each on 4 vCPUs (Intel Xeon), summing to 79 s.", "Together these used 19 vCPU-minutes."]}}